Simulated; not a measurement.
{"formula": "Mo2Be3B2", "space_group": "C2/m", "property": "plasma frequency and Fermi velocity", "method": {"name": "r²SCAN", "program": "The DFT code and BoltzTraP2 26.3.1", "known_error": "In our tests on 28 metals, its plasma frequencies missed the measured ones by 13% in the median and were mostly too high, most of all in the magnets Fe and FeSn, at 1.7 and 2.6 times the measured."}, "notes": ["BoltzTraP2 interpolated the bands from 946 irreducible k-points. The sums over the Fermi surface are at 300 K, without spin–orbit coupling. The plasma frequency is Drude's, unscreened. All electrons are taken to have one mean free path λ, which isn't calculated. Correlations that make electrons heavier are left out."], "values": {"plasma_frequency_eV": 3.81, "rms_fermi_velocity_1e5_m_per_s": 4.53, "resistivity_times_mean_free_path_1e-16_ohm_m2": 16.4, "lowest_plasma_frequency_eV": 3.31, "highest_plasma_frequency_eV": 4.06, "resistivity_times_mean_free_path_along_best_axis_1e-16_ohm_m2": 14.8, "resistivity_times_mean_free_path_along_worst_axis_1e-16_ohm_m2": 19.8}, "structure": {"cell": {"a": 8.091, "b": 3.136, "c": 5.257, "beta": 101.53}, "sites": [["Mo", "4i", 0.3746, 0, 0.6675], ["Be", "2a", 0, 0, 0], ["Be", "4i", 0.3151, 0, 0.1438], ["B", "4i", 0.0838, 0, 0.6396]], "relaxed_in": "r²SCAN", "starting_structure": "a calculated one from the Alexandria database"}, "ground_state": {"method": "r²SCAN", "program": "dft", "energy_above_hull_meV_per_atom": 8, "magnetic_order": "none"}, "notes_on_the_results": {"notes": ["The plasma frequency is 4.06 eV along b, 4.01 at 4° from [10−1] and 3.31 at 25° from the normal to the ab plane, with a root mean square of 3.81. On their own k-mesh, these sums have 0.25 states per eV and atom at the Fermi level.", "The resistivity times λ is 14.8 × 10⁻¹⁶ Ω m² along b, 15.4 at 8° from [10−1] and 19.8 at 21° from the normal to the ab plane, with a harmonic mean of 16.4."]}, "run_times": {"this_property": ["r²SCAN single point with band energies, 3 runs (7 atoms, 784 k-points): from 5 s (bands at 353 k-points) to 15 s (bands at 946 k-points) on 16 vCPUs (Intel Xeon), summing to 29 s.", "BoltzTraP2, band interpolation and Boltzmann transport, 2 runs (7 atoms, 4 bands): 10 s (353 irreducible k-points) and 15 s (946 irreducible k-points) on 4 vCPUs (AMD EPYC).", "Together these used 9.4 vCPU-minutes."]}}